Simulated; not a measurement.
{"material": "amorphous As₁₉Ge₉S₇₂", "nominal_atomic_percent": {"As": 19.0, "Ge": 9.0, "S": 72.0}, "how_its_cells_were_made": "A learned potential (a NEP) cooled 6 melts of about 100 atoms (starting temperature 1200 K) at 0.7 K/ps, under 0.3 GPa, and another, PET-MAD, annealed them. VASP, in r²SCAN+rVV10 without spin, then relaxed each glass's atoms and volume at 0 K. The melts were cooled under a load, which was chosen to bring six trial glasses near their measured densities. So fast a quench leaves more disorder than a real glass has, and the composition may really crystallise or unmix.", "cell": "Number 1 of 6. One cell's values scatter about the glass's.", "atoms_in_the_cell": {"As": 18, "Ge": 9, "S": 70}, "structure": {"method": "A learned potential's quench, last relaxed in r²SCAN+rVV10 by our DFT code.", "cubic_cell_side_angstrom": 13.77, "positions_angstrom": {"As": [[3.11, 12.49, 2.65], [8.3, 8.15, 2.11], [3.04, 2.56, 9.54], [10.52, 0.75, 8.8], [3.45, 9.63, 7.72], [8.44, 11.5, 0.48], [8.18, 12.45, 8.51], [6.55, 3.39, 11.95], [6.47, 6.64, 10.59], [3.54, 4.84, 12.26], [1.31, 9.98, 4.4], [13.19, 4.53, 12.86], [8.93, 4.09, 0.67], [5.41, 4.84, 8.31], [8.86, 2.9, 3.65], [2.35, 6.34, 5.07], [5.89, 5.5, 5.25], [12.46, 0.1, 0.9]], "Ge": [[10.97, 3.26, 6.35], [0.41, 2.61, 7.13], [2.4, 1.86, 4.05], [5.84, 13.0, 4.62], [9.97, 8.29, 5.3], [1.08, 12.41, 12.5], [8.59, 9.38, 10.44], [4.76, 12.35, 7.77], [3.24, 11.64, 10.64]], "S": [[5.68, 10.38, 7.44], [1.81, 10.76, 2.23], [13.02, 11.14, 12.69], [2.82, 7.33, 0.23], [12.26, 5.83, 0.86], [5.52, 0.29, 6.57], [9.76, 2.79, 8.15], [2.34, 2.91, 6.04], [4.9, 12.97, 9.92], [7.98, 7.61, 9.23], [6.7, 9.93, 11.53], [9.65, 10.76, 9.09], [0.79, 2.42, 9.31], [3.18, 11.69, 12.87], [1.25, 12.59, 10.29], [8.03, 2.34, 13.25], [9.24, 12.98, 3.66], [12.98, 0.76, 6.62], [0.88, 6.06, 3.32], [11.76, 1.53, 5.14], [11.06, 0.39, 12.83], [10.36, 2.86, 1.91], [9.94, 7.46, 13.06], [1.75, 13.53, 4.2], [7.8, 8.45, 5.74], [11.15, 10.16, 5.76], [4.41, 11.37, 4.16], [13.07, 6.12, 11.27], [2.94, 8.38, 4.26], [12.83, 4.37, 6.93], [12.02, 10.51, 3.94], [13.65, 7.66, 7.41], [0.72, 0.43, 0.02], [5.69, 0.73, 2.94], [9.46, 10.07, 1.87], [10.17, 7.4, 3.31], [3.18, 4.72, 8.85], [7.51, 4.29, 2.51], [7.77, 11.8, 4.44], [1.26, 8.26, 12.93], [5.92, 9.42, 1.38], [3.35, 9.52, 10.01], [9.66, 13.29, 7.05], [6.29, 11.36, 1.31], [2.31, 5.37, 0.36], [2.66, 11.74, 7.35], [9.78, 4.52, 4.98], [8.64, 0.3, 10.05], [11.17, 3.7, 12.16], [0.55, 9.51, 7.12], [2.92, 2.69, 11.82], [11.82, 1.79, 11.6], [4.6, 2.33, 3.59], [5.79, 3.58, 6.47], [1.05, 2.85, 2.5], [5.33, 4.37, 13.59], [11.76, 7.86, 8.24], [8.82, 13.42, 1.69], [12.32, 11.61, 0.78], [4.06, 5.45, 3.88], [0.0, 4.23, 3.59], [10.31, 9.11, 11.83], [11.86, 7.65, 0.17], [6.84, 8.44, 3.91], [10.52, 6.84, 6.99], [6.63, 8.08, 12.42], [13.25, 8.9, 3.6], [1.09, 7.15, 11.22], [7.94, 5.11, 11.36], [5.09, 6.7, 7.05]]}}, "density": {"method": "The volume that VASP's r²SCAN+rVV10 gave after the learned potential's quench.", "known_error": "It was about 4% under the measured density in 32 chalcogenide glasses and films.", "g_per_cm3": 2.7}, "thermal_conductivity": {"method": "Calculated by the harmonic theory of Allen and Feldman, in r²SCAN+rVV10 without spin, by our plane-wave PAW DFT code. That relaxed the cell's atoms again at its volume, to 0.003 eV/Å, and found its force constants by perturbation theory, at 300 eV and Γ. They were interpolated to 4×4×4 wavevectors. The long-ranged forces of the Born charges are left out in this cell, where the filled and empty levels at that k-point, which may be a defect's, lie within 0.5 eV, and the levels there are smeared by 0.05 eV. A mode's diffusivity sums its couplings to the others by the heat flux, and we gave that sum's delta function a Gaussian's standard deviation of 0.6 meV, which is four spacings of the lower half of the modes. The modes have Bose–Einstein statistics, and the structure is frozen at every temperature. Anharmonicity, the long free paths of sound waves, any electrons' heat and a film's interfaces are left out.", "known_error": "It usually reads low, and it failed its check on changes. For about 35 chalcogenide glasses and films at room temperature, it gave a median of about 0.75 of the measured value, and 0.6 to 1.15 for eight in ten. Most bulk selenides read about 0.7, as did Ge₂Sb₂Te₅, the best-measured film, while one laboratory's films and two Te-rich glasses mostly read high. It followed the changes among bulk Ge–Ga–Se glasses, but among like tellurides it did worse than assuming none. Other temperatures are unchecked, and many such glasses soften or crystallise below 600 K.", "at_300_k_w_per_m_k": 0.161, "along_x_y_and_z_at_300_k_w_per_m_k": [0.164, 0.174, 0.144], "by_temperature_w_per_m_k": {"100 K": 0.139, "150 K": 0.15, "200 K": 0.156, "250 K": 0.159, "300 K": 0.161, "400 K": 0.163, "500 K": 0.164, "600 K": 0.164}}, "run_times": ["r²SCAN+rVV10 relaxation, perturbation theory and Allen–Feldman sums in our DFT code (97 atoms): 556 s on 16 vCPUs (AMD EPYC)."]}